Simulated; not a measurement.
{"material": "amorphous B₀.₆Hf₀.₄O₁.₇ on monolayer MoTe₂", "family": "amorphous insulators on monolayer channels", "design": {"channel": "MoTe2", "host": "B", "guest": "Hf", "share": 0.4, "nitrogen": 0}, "what": "one periodic stack of amorphous B₀.₆Hf₀.₄O₁.₇ and monolayer MoTe₂, with two interfaces", "formula": "Hf24Mo12B36H8O106Te24", "method": "A stack is periodic, with one perfect trigonal prismatic sheet of 12 formula units between the two faces of a film of the insulator. The film was melted and quenched alone by the learned potential PET-MAD, with every mass set to 25 u, and four hydrogens on each face, which extra anions balance (two H₂O in an oxide). Restraints kept it within 21 Å, the anions apart, and each hydrogen on an anion near its face. That potential, with D3's dispersion, laid the sheet on the film and set the stack's height. Then r²SCAN+rVV10 relaxed its atoms for up to about eight steps at Γ, and r²SCAN at one other k-point lined up the sheet and the film's middle by the potentials at their atoms. The insulator's edges are medians over 6 cells of the glass alone, which PET-MAD quenched and r²SCAN relaxed. They are from PBE0 with 1/ε∞ of exact exchange, in one snapshot of PET-MAD's zero-point and 300 K vibrations. The sheet is cut from the 2H crystal, as r²SCAN+rVV10 relaxes that. Its edges are the free sheet's in HSE06, each moved as spin–orbit coupling moves r²SCAN's. The code is our DFT code, but for the crystal, the spin–orbit shifts and the glass's ε∞, which are VASP's.", "check_against_measurements": {"summary": "This method failed its check, against 20 barriers for holes by photoemission on MoS₂ and WS₂ of one or more layers. A change of insulator was 1.31 eV off (root mean square), where 0.5 was allowed and predicting no change gives 1.28. The values were 1.0 eV off, and the worst, one each of TiO₂ and ZnO, 2.5 eV. Three changes of channel on silica were 0.95 eV off, against 0.57. Six conduction edges by internal photoemission were from 0.4 eV too low to 1.4 eV too high. These figures are from before hydrogen was tethered to the anions in the melt. The channel's gap, which the barrier for electrons subtracts, is unchecked, as are the density, the permittivity and the bonds.", "properties": {}}, "caveats": ["The barriers rest on the dipoles of the film's faces, which the potential and the assumed amount of hydrogen set, and the standard errors leave that out. The potential feels no long-range field, and nothing keeps a film unpolarised. So a stack's barriers are for the film's middle, between faces whose own can differ by 2 eV. An insulator that is grown on a sheet may meet it quite differently, and its screening of the sheet's gap isn't included.", "A stack has a gap if r²SCAN gives it over 0.3 eV at its one k-point. The others are averaged in, and the mean is unsound if they are the majority.", "By our own rule, a cell is partly crystallised if its cations' strongest Bragg peak is over half a perfect crystal's. Glassy ones have 0.15 to 0.4 of it, and some lie between.", "The hybrid's gaps of these glasses can miss those of real films by about 2 eV either way. Silica's is 9.9 eV against a measured 8.9 (Afanas'ev and Stesmans, 2000).", "The quick quench leaves defects in some films, such as molecules of water, or silicon with under four anions."], "this_stack": {"electron_barrier_ev": 2.856, "hole_barrier_ev": 3.659, "r2scan_gap_at_one_k_point_ev": 1.524}, "mean_of_all_stacks": {"electron_barrier_ev": 2.137, "hole_barrier_ev": 4.378, "percent_with_a_gap": 100.0}, "partly_crystallised": false, "strongest_bragg_peak_of_the_cations": 0.132, "closest_pair_across_without_hydrogen": {"atoms": "Te–O", "angstrom": 3.25}, "hydrogens_on_no_anion": 0, "oxygens_with_two_or_more_hydrogens": 0, "quench_ps": 14.4, "structure_from_learned_potential": {"lattice_angstrom": [[12.271, 0.0, 0.0], [-6.135, 10.627, 0.0], [0.0, 0.0, 27.93]], "sites_fractional": [["Mo", 0.1751, 0.6717, 0.065], ["Te", 0.8406, 0.3377, 0.0002], ["Te", 0.8421, 0.3373, 0.1292], ["Mo", 0.3417, 0.0046, 0.0652], ["Te", 0.0081, 0.6712, 0.0013], ["Te", 0.0082, 0.6699, 0.1301], ["Mo", 0.174, 0.1715, 0.0649], ["Te", 0.8432, 0.8363, 0.0024], ["Te", 0.8413, 0.8383, 0.1301], ["Mo", 0.3423, 0.504, 0.0647], ["Te", 0.0074, 0.1699, 1.0], ["Te", 0.0074, 0.1723, 0.1292], ["Mo", 0.5087, 0.8377, 0.0649], ["Te", 0.1758, 0.5051, 0.0002], ["Te", 0.1744, 0.504, 0.1281], ["Mo", 0.5074, 0.3376, 0.0653], ["Te", 0.174, 0.0032, 0.0011], ["Te", 0.176, 0.0061, 0.1295], ["Mo", 0.6749, 0.6707, 0.0659], ["Te", 0.3415, 0.3369, 0.0005], ["Te", 0.3406, 0.3374, 0.1295], ["Mo", 0.8421, 0.0047, 0.0649], ["Te", 0.51, 0.6714, 0.0008], ["Te", 0.5077, 0.6706, 0.1296], ["Mo", 0.6753, 0.1714, 0.0648], ["Te", 0.3418, 0.8381, 0.0008], ["Te", 0.3422, 0.8381, 0.1294], ["Mo", 0.8416, 0.5042, 0.0654], ["Te", 0.5077, 0.1708, 0.0008], ["Te", 0.5088, 0.1711, 0.1294], ["Mo", 0.0089, 0.8373, 0.0662], ["Te", 0.6745, 0.5042, 0.0013], ["Te", 0.6746, 0.5035, 0.1297], ["Mo", 0.0075, 0.3373, 0.0641], ["Te", 0.675, 0.0042, 0.0007], ["Te", 0.6758, 0.0048, 0.1285], ["O", 0.8033, 0.0826, 0.4328], ["Hf", 0.3383, 0.7202, 0.6258], ["O", 0.5589, 0.2953, 0.5168], ["Hf", 0.3269, 0.6879, 0.3756], ["O", 0.9695, 0.6263, 0.6768], ["O", 0.6337, 0.5442, 0.2589], ["Hf", 0.5949, 0.7184, 0.624], ["O", 0.4923, 0.224, 0.3368], ["O", 0.6847, 0.0069, 0.3401], ["O", 0.6642, 0.0079, 0.2422], ["O", 0.8411, 0.5552, 0.3832], ["O", 0.5684, 0.1548, 0.6819], ["O", 0.8492, 0.7689, 0.4326], ["O", 0.2049, 0.6069, 0.6768], ["B", 0.9545, 0.1653, 0.6511], ["O", 0.3836, 0.133, 0.6031], ["O", 0.582, 0.7378, 0.2776], ["O", 0.1174, 0.2439, 0.5609], ["B", 0.9098, 0.4505, 0.5869], ["Hf", 0.7217, 0.1581, 0.7122], ["O", 0.1347, 0.8183, 0.7424], ["O", 0.921, 0.5647, 0.581], ["B", 0.2242, 0.7451, 0.5512], ["B", 0.2565, 0.5767, 0.7157], ["B", 0.5537, 0.9698, 0.2556], ["O", 0.8694, 0.6253, 0.4873], ["O", 0.2507, 0.6238, 0.7602], ["B", 0.4952, 0.8663, 0.7043], ["Hf", 0.8031, 0.1754, 0.2971], ["O", 0.7139, 0.6967, 0.5816], ["O", 0.8291, 0.3514, 0.5574], ["O", 0.0512, 0.3895, 0.734], ["Hf", 0.6201, 0.9539, 0.4157], ["B", 0.7616, 0.4325, 0.3749], ["B", 0.1315, 0.3027, 0.4448], ["B", 0.5944, 0.9, 0.7786], ["O", 0.74, 0.549, 0.7194], ["O", 0.0735, 0.117, 0.3471], ["Hf", 0.8239, 0.9832, 0.8466], ["B", 0.9122, 0.9955, 0.2547], ["O", 0.6459, 0.6611, 0.6827], ["O", 0.5765, 0.387, 0.6293], ["O", 0.2718, 0.8301, 0.4476], ["O", 0.7416, 0.243, 0.4851], ["O", 0.3331, 0.7439, 0.5445], ["O", 0.8849, 0.2705, 0.355], ["O", 0.8821, 0.0659, 0.2854], ["B", 0.9701, 0.7816, 0.8505], ["O", 0.4835, 0.9088, 0.4719], ["O", 0.3829, 0.6032, 0.3337], ["O", 0.4916, 0.6292, 0.5006], ["Hf", 0.8577, 0.9623, 0.4717], ["O", 0.1843, 0.3214, 0.3162], ["O", 0.5482, 0.6065, 0.4213], ["B", 0.6231, 0.6915, 0.3883], ["B", 0.944, 0.5781, 0.4731], ["O", 0.9591, 0.8881, 0.8599], ["O", 0.8414, 0.7961, 0.5128], ["Hf", 0.4844, 0.5386, 0.3032], ["O", 0.4059, 0.0507, 0.4699], ["B", 0.2283, 0.3877, 0.8413], ["O", 0.1613, 0.8727, 0.6575], ["B", 0.4741, 0.3112, 0.3681], ["B", 0.3861, 0.9347, 0.465], ["O", 0.4996, 0.2999, 0.7392], ["O", 0.9301, 0.3357, 0.8256], ["B", 0.0546, 0.003, 0.8385], ["O", 0.3706, 0.6355, 0.4369], ["O", 0.9061, 0.4528, 0.4804], ["B", 0.8532, 0.7242, 0.4762], ["O", 0.0464, 0.7567, 0.8794], ["O", 0.0212, 0.5482, 0.8768], ["O", 0.4626, 0.4011, 0.346], ["O", 0.7449, 0.8872, 0.9047], ["O", 0.3319, 0.3215, 0.5479], ["O", 0.3621, 0.1802, 0.8028], ["O", 0.1681, 0.0134, 0.8329], ["O", 0.2916, 0.3391, 0.8634], ["O", 0.0669, 0.8138, 0.36], ["O", 0.1734, 0.7077, 0.5958], ["O", 0.5775, 0.0956, 0.4027], ["B", 0.8291, 0.7646, 0.5636], ["O", 0.757, 0.181, 0.7804], ["Hf", 0.7354, 0.8833, 0.3154], ["O", 0.3019, 0.4967, 0.709], ["B", 0.287, 0.0555, 0.8141], ["O", 0.4965, 0.7826, 0.6737], ["O", 0.8957, 0.9092, 0.3523], ["O", 0.9702, 0.4245, 0.6221], ["O", 0.0611, 0.6553, 0.4519], ["O", 0.2875, 0.2519, 0.7389], ["O", 0.0097, 0.0789, 0.8264], ["O", 0.4475, 0.9398, 0.2737], ["O", 0.1717, 0.2985, 0.3992], ["O", 0.824, 0.8722, 0.2534], ["B", 0.2177, 0.2906, 0.5295], ["Hf", 0.8856, 0.7271, 0.3632], ["O", 0.6669, 0.8754, 0.4747], ["O", 0.9098, 0.7082, 0.8133], ["B", 0.4666, 0.6184, 0.4532], ["O", 0.7908, 0.3481, 0.699], ["O", 0.2875, 0.9455, 0.349], ["O", 0.207, 0.3065, 0.4814], ["O", 0.8083, 0.1303, 0.8559], ["Hf", 0.9816, 0.4686, 0.6903], ["O", 0.9391, 0.0679, 0.5254], ["O", 0.0693, 0.2172, 0.6725], ["O", 0.8801, 0.2913, 0.2439], ["O", 0.3882, 0.87, 0.714], ["O", 0.7059, 0.3949, 0.3293], ["O", 0.7338, 0.3424, 0.409], ["O", 0.1747, 0.3649, 0.7976], ["B", 0.3825, 0.2412, 0.7587], ["Hf", 0.0222, 0.7259, 0.6171], ["B", 0.1828, 0.8259, 0.3535], ["O", 0.3474, 0.4325, 0.2589], ["O", 0.0252, 0.0513, 0.2312], ["Hf", 0.1795, 0.3215, 0.725], ["O", 0.6415, 0.8113, 0.3842], ["O", 0.2863, 0.0224, 0.7127], ["O", 0.4794, 0.848, 0.7987], ["O", 0.0279, 0.3153, 0.4506], ["B", 0.2235, 0.3699, 0.272], ["Hf", 0.8615, 0.2674, 0.4243], ["B", 0.7443, 0.6619, 0.7035], ["O", 0.1703, 0.6938, 0.8299], ["Hf", 0.516, 0.7932, 0.5215], ["Hf", 0.3075, 0.8184, 0.7811], ["B", 0.1416, 0.2448, 0.3551], ["B", 0.1883, 0.9059, 0.7047], ["Hf", 0.4664, 0.2966, 0.5729], ["O", 0.6144, 0.8552, 0.5791], ["O", 0.8595, 0.7661, 0.7117], ["O", 0.6336, 0.1821, 0.3014], ["O", 0.938, 0.8095, 0.5878], ["O", 0.2073, 0.4789, 0.8632], ["Hf", 0.6324, 0.3687, 0.6918], ["O", 0.1345, 0.3629, 0.2399], ["O", 0.1583, 0.7765, 0.5203], ["O", 0.6988, 0.9052, 0.7961], ["B", 0.6161, 0.2732, 0.3209], ["O", 0.4807, 0.2918, 0.4147], ["O", 0.4544, 0.8651, 0.372], ["B", 0.8193, 0.351, 0.5099], ["O", 0.993, 0.0255, 0.4233], ["B", 0.9911, 0.0194, 0.3751], ["B", 0.1633, 0.756, 0.4718], ["B", 0.8319, 0.2183, 0.8206], ["O", 0.1942, 0.7202, 0.3517], ["O", 0.8513, 0.1496, 0.6769], ["O", 0.6061, 0.9505, 0.73], ["O", 0.3272, 0.9714, 0.8112], ["Hf", 0.0812, 0.4833, 0.8009], ["Hf", 0.4686, 0.0239, 0.342], ["Hf", 0.393, 0.033, 0.6549], ["Hf", 0.5636, 0.2212, 0.4551], ["B", 0.9978, 0.146, 0.5637], ["O", 0.4209, 0.6255, 0.6028], ["B", 0.7456, 0.6022, 0.2742], ["O", 0.4075, 0.9041, 0.6204], ["O", 0.6796, 0.6647, 0.3507], ["O", 0.9308, 0.1214, 0.6051], ["O", 0.9806, 0.5425, 0.7613], ["Hf", 0.9447, 0.6836, 0.7452], ["O", 0.856, 0.6646, 0.2906], ["B", 0.0814, 0.6734, 0.8627], ["H", 0.97, 0.3298, 0.2386], ["H", 0.6192, 0.7475, 0.2462], ["H", 0.1759, 0.4086, 0.2113], ["H", 0.0398, 0.9877, 0.2175], ["H", 0.2246, 0.4978, 0.8968], ["H", 0.3059, 0.2814, 0.8441], ["H", 0.7514, 0.8154, 0.9141], ["H", 0.941, 0.5133, 0.8926]]}, "structure_after_r2scan": {"lattice_angstrom": [[12.271, 0.0, 0.0], [-6.135, 10.627, 0.0], [0.0, 0.0, 27.93]], "sites_fractional": [["Mo", 0.2317, 0.6916, 0.0594], ["Te", 0.8958, 0.3543, 0.9935], ["Te", 0.8974, 0.3543, 0.1233], ["Mo", 0.399, 0.0219, 0.059], ["Te", 0.0655, 0.6881, 0.9947], ["Te", 0.064, 0.6881, 0.124], ["Mo", 0.2299, 0.1901, 0.0582], ["Te", 0.8982, 0.8531, 0.9947], ["Te", 0.8972, 0.8547, 0.1225], ["Mo", 0.4011, 0.5212, 0.0589], ["Te", 0.064, 0.1882, 0.9926], ["Te", 0.063, 0.1885, 0.1228], ["Mo", 0.5632, 0.853, 0.0587], ["Te", 0.2322, 0.5229, 0.9962], ["Te", 0.2304, 0.5202, 0.1214], ["Mo", 0.5622, 0.3522, 0.059], ["Te", 0.2311, 0.0216, 0.9947], ["Te", 0.2304, 0.0225, 0.1226], ["Mo", 0.7295, 0.688, 0.0588], ["Te", 0.3984, 0.3546, 0.9939], ["Te", 0.3966, 0.3536, 0.1237], ["Mo", 0.8995, 0.0223, 0.0577], ["Te", 0.564, 0.6877, 0.9939], ["Te", 0.5645, 0.6881, 0.1239], ["Mo", 0.7304, 0.1894, 0.0587], ["Te", 0.3978, 0.8555, 0.9943], ["Te", 0.3993, 0.8563, 0.1239], ["Mo", 0.8995, 0.5214, 0.0588], ["Te", 0.5634, 0.1875, 0.9941], ["Te", 0.5645, 0.1878, 0.1239], ["Mo", 0.0639, 0.853, 0.0588], ["Te", 0.7304, 0.5204, 0.995], ["Te", 0.7307, 0.5207, 0.1229], ["Mo", 0.0606, 0.3517, 0.0578], ["Te", 0.7299, 0.0218, 0.9943], ["Te", 0.7331, 0.0217, 0.122], ["O", 0.7907, 0.0641, 0.4317], ["Hf", 0.3173, 0.6986, 0.6302], ["O", 0.5451, 0.2812, 0.519], ["Hf", 0.3258, 0.6856, 0.3833], ["O", 0.9561, 0.6174, 0.6777], ["O", 0.6396, 0.5585, 0.2623], ["Hf", 0.5696, 0.6975, 0.6286], ["O", 0.4951, 0.2255, 0.3428], ["O", 0.6557, 0.997, 0.3319], ["O", 0.657, 0.0409, 0.2317], ["O", 0.8371, 0.563, 0.3855], ["O", 0.5455, 0.1476, 0.6829], ["O", 0.8515, 0.7773, 0.4361], ["O", 0.1852, 0.5841, 0.6814], ["B", 0.9322, 0.1466, 0.6556], ["O", 0.3654, 0.1211, 0.6023], ["O", 0.5702, 0.7402, 0.2803], ["O", 0.0999, 0.2371, 0.5615], ["B", 0.8996, 0.4357, 0.589], ["Hf", 0.6997, 0.1487, 0.7132], ["O", 0.118, 0.8075, 0.7416], ["O", 0.907, 0.5487, 0.5824], ["B", 0.2089, 0.7265, 0.5545], ["B", 0.2257, 0.5478, 0.7223], ["B", 0.5482, 0.9897, 0.2489], ["O", 0.8527, 0.6197, 0.4892], ["O", 0.2204, 0.6037, 0.765], ["B", 0.471, 0.8535, 0.7054], ["Hf", 0.7933, 0.1736, 0.29], ["O", 0.699, 0.6907, 0.5872], ["O", 0.8294, 0.3373, 0.5577], ["O", 0.0155, 0.3705, 0.7421], ["Hf", 0.6035, 0.9409, 0.4251], ["B", 0.7592, 0.4402, 0.3758], ["B", 0.1098, 0.3012, 0.4441], ["B", 0.5731, 0.8881, 0.7772], ["O", 0.7255, 0.5366, 0.7186], ["O", 0.0623, 0.1261, 0.3483], ["Hf", 0.8217, 0.9732, 0.8356], ["B", 0.8949, 0.9818, 0.2542], ["O", 0.6172, 0.6397, 0.6876], ["O", 0.5614, 0.3816, 0.6259], ["O", 0.2615, 0.8249, 0.4518], ["O", 0.7334, 0.2403, 0.4848], ["O", 0.313, 0.718, 0.5468], ["O", 0.8661, 0.2533, 0.3516], ["O", 0.8629, 0.0544, 0.2835], ["B", 0.9715, 0.8068, 0.8463], ["O", 0.4726, 0.912, 0.4801], ["O", 0.391, 0.605, 0.3443], ["O", 0.497, 0.6207, 0.5076], ["Hf", 0.8497, 0.9545, 0.4725], ["O", 0.1787, 0.328, 0.3156], ["O", 0.5645, 0.615, 0.427], ["B", 0.6303, 0.6993, 0.392], ["B", 0.9308, 0.5753, 0.4763], ["O", 0.9741, 0.9228, 0.8507], ["O", 0.8189, 0.7847, 0.5158], ["Hf", 0.488, 0.5439, 0.307], ["O", 0.3952, 0.0499, 0.4643], ["B", 0.1956, 0.391, 0.8527], ["O", 0.1497, 0.8614, 0.6568], ["B", 0.4742, 0.3137, 0.3717], ["B", 0.3751, 0.9335, 0.467], ["O", 0.4727, 0.3132, 0.7308], ["O", 0.8902, 0.3324, 0.8314], ["B", 0.0584, 0.022, 0.8184], ["O", 0.4086, 0.6749, 0.4453], ["O", 0.8975, 0.4536, 0.4841], ["B", 0.8409, 0.7212, 0.4792], ["O", 0.04, 0.7771, 0.8771], ["O", 0.9815, 0.5546, 0.8752], ["O", 0.4638, 0.4021, 0.3476], ["O", 0.7472, 0.8707, 0.8918], ["O", 0.3125, 0.31, 0.5453], ["O", 0.3874, 0.1699, 0.7942], ["O", 0.1719, 0.036, 0.8133], ["O", 0.2689, 0.3523, 0.8743], ["O", 0.0765, 0.82, 0.3633], ["O", 0.1546, 0.684, 0.5983], ["O", 0.5933, 0.0995, 0.4064], ["B", 0.8114, 0.754, 0.5666], ["O", 0.74, 0.169, 0.781], ["Hf", 0.725, 0.8816, 0.3183], ["O", 0.2569, 0.4571, 0.7198], ["B", 0.2904, 0.0526, 0.8051], ["O", 0.4754, 0.7664, 0.6776], ["O", 0.8949, 0.9143, 0.3546], ["O", 0.9548, 0.4116, 0.6266], ["O", 0.0484, 0.6566, 0.4557], ["O", 0.2638, 0.2447, 0.7551], ["O", 0.0016, 0.0819, 0.7993], ["O", 0.4459, 0.9486, 0.272], ["O", 0.1599, 0.3112, 0.3987], ["O", 0.8081, 0.8579, 0.2568], ["B", 0.1977, 0.2844, 0.5289], ["Hf", 0.8955, 0.7391, 0.3655], ["O", 0.6573, 0.8733, 0.4828], ["O", 0.9046, 0.7291, 0.8108], ["B", 0.4871, 0.628, 0.4598], ["O", 0.7701, 0.3371, 0.7001], ["O", 0.2999, 0.9472, 0.3502], ["O", 0.1839, 0.3072, 0.4817], ["O", 0.8134, 0.1208, 0.8523], ["Hf", 0.9613, 0.4558, 0.6945], ["O", 0.9262, 0.0542, 0.5281], ["O", 0.0374, 0.1899, 0.683], ["O", 0.8938, 0.3016, 0.2447], ["O", 0.3612, 0.8525, 0.714], ["O", 0.704, 0.4031, 0.3303], ["O", 0.7304, 0.3466, 0.4087], ["O", 0.1343, 0.3542, 0.8106], ["B", 0.3721, 0.2423, 0.7594], ["Hf", 0.0077, 0.7113, 0.6175], ["B", 0.1932, 0.8312, 0.3563], ["O", 0.3512, 0.444, 0.2625], ["O", 0.0054, 0.0378, 0.2297], ["Hf", 0.1324, 0.2849, 0.7407], ["O", 0.6489, 0.8198, 0.3899], ["O", 0.267, 0.0142, 0.7125], ["O", 0.4581, 0.8301, 0.7973], ["O", 0.9998, 0.303, 0.448], ["B", 0.2253, 0.3809, 0.2724], ["Hf", 0.8326, 0.2442, 0.4197], ["B", 0.7221, 0.6463, 0.7046], ["O", 0.1468, 0.6874, 0.8323], ["Hf", 0.4974, 0.78, 0.5245], ["Hf", 0.2845, 0.7999, 0.7817], ["B", 0.1323, 0.2542, 0.3551], ["B", 0.1725, 0.8956, 0.7044], ["Hf", 0.446, 0.2849, 0.5722], ["O", 0.5781, 0.833, 0.5854], ["O", 0.8362, 0.7541, 0.7103], ["O", 0.6323, 0.1915, 0.3007], ["O", 0.9233, 0.7944, 0.5881], ["O", 0.1719, 0.4813, 0.8728], ["Hf", 0.612, 0.3583, 0.6888], ["O", 0.143, 0.3781, 0.2381], ["O", 0.1501, 0.7704, 0.5252], ["O", 0.6798, 0.8945, 0.7921], ["B", 0.6153, 0.2797, 0.3231], ["O", 0.4788, 0.3, 0.4189], ["O", 0.4509, 0.8627, 0.3782], ["B", 0.8158, 0.3456, 0.5104], ["O", 0.9917, 0.0324, 0.4256], ["B", 0.9865, 0.027, 0.3773], ["B", 0.1525, 0.7526, 0.4761], ["B", 0.8141, 0.2092, 0.8216], ["O", 0.2007, 0.7225, 0.3557], ["O", 0.8234, 0.1343, 0.6764], ["O", 0.5811, 0.9434, 0.7297], ["O", 0.3101, 0.9547, 0.8115], ["Hf", 0.0466, 0.4751, 0.8077], ["Hf", 0.4834, 0.0239, 0.3421], ["Hf", 0.3715, 0.0185, 0.6539], ["Hf", 0.5575, 0.2198, 0.4561], ["B", 0.9837, 0.1342, 0.5664], ["O", 0.394, 0.5962, 0.6109], ["B", 0.7518, 0.6159, 0.2771], ["O", 0.3851, 0.8856, 0.622], ["O", 0.681, 0.6742, 0.3524], ["O", 0.9207, 0.107, 0.6089], ["O", 0.9547, 0.5353, 0.7637], ["Hf", 0.9261, 0.6775, 0.7447], ["O", 0.8618, 0.6749, 0.2944], ["B", 0.0578, 0.6798, 0.8628], ["H", 0.9842, 0.3441, 0.2393], ["H", 0.608, 0.7468, 0.2492], ["H", 0.1892, 0.4253, 0.2103], ["H", 0.0195, 0.9753, 0.2146], ["H", 0.2005, 0.5124, 0.905], ["H", 0.2819, 0.2951, 0.8545], ["H", 0.7775, 0.8357, 0.9156], ["H", 0.9035, 0.5245, 0.8922]]}, "definitions": "The barrier for holes is the channel's valence edge less the insulator's, and that for electrons is the insulator's conduction edge less the channel's. By our own rule, the glass's valence edge passes over one filled level for every 20 anions, which in oxides usually puts it 0.2 to 0.7 eV under the highest, and with nitrogen can put it further. Its conduction edge passes over up to as many empty levels that are spread over fewer than ten atoms.", "run_times": ["r²SCAN and HSE06 on the channel in our DFT code, 2 runs (3 to 12 atoms): 17 to 235 s each on 16 vCPUs (AMD EPYC, Intel Xeon).", "melt, quench and vibrations of the glass with PET-MAD, 6 runs (116 atoms): 936 to 1,379 s each on 4 vCPUs (Intel Xeon).", "r²SCAN relaxation of the glass in our DFT code, 6 runs (116 atoms): 225 to 926 s each on 16 vCPUs (AMD EPYC).", "levels of the glass in our DFT code, once with HSE06 and twice with dielectric-dependent PBE0, 6 runs (116 atoms): 407 to 708 s each on 16 vCPUs (AMD EPYC, Intel Xeon).", "melt and quench of the film with PET-MAD, 16 runs (174 atoms): 967 to 1,529 s each on 4 vCPUs (Intel Xeon).", "relaxation of the sheet on the film with PET-MAD and D3, 16 runs (210 atoms): 500 to 803 s each on 4 vCPUs (AMD EPYC).", "r²SCAN+rVV10 relaxation of the stack in our DFT code, 16 runs (210 atoms): 131 to 244 s each on 16 vCPUs (AMD EPYC)."]}